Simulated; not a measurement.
{"formula": "Fe3O4F2", "space_group": "C2/m", "property": "magnetic ordering temperature, exchange couplings and magnons", "method": {"name": "r²SCAN linear response, with a classical Monte Carlo", "program": "The DFT code and UppASD 6.0.2"}, "notes": ["These values belong to the calculated collinear order, which may well not be the real one, and another order would have others.", "The spins are turned slightly, with all the electrons free to relax, and the energy is mapped on E = −Σ J e·e over pairs of unit vectors, so a positive J favours parallel spins.", "The response leaves out the U with which the crystal was relaxed.", "The model leaves out anisotropy, which can hold a collinear order against a small gain.", "The Curie–Weiss temperature is much rougher than an ordering temperature, and can have the wrong sign where couplings compete.", "A coupling's neighbours are the number of such pairs that an atom of its first site has, on average.", "An element's sites are numbered as they come in the structure.", "The remaining notes are on the crystal's structure and ground state.", "In our tests on oxides, the gap in r²SCAN with a U missed measured ones by 0.5 eV on average, and was about as often too wide as too narrow.", "r²SCAN+U can choose the wrong magnetic order, or give one to a crystal that really has none."], "caution": "Some of these results are doubtful; see the notes after them.", "structure": {"cell": {"a": 9.168, "b": 6.27, "c": 7.379, "beta": 115.63}, "sites": [["Fe", "2a", 0, 0, 0], ["Fe", "2c", 0, 0, 0.5], ["Fe", "4i", 0.3179, 0, 0.3403], ["Fe", "4i", 0.3336, 0, 0.8297], ["O", "4g", 0, 0.2954, 0], ["O", "4i", 0.0952, 0, 0.2782], ["O", "8j", 0.1627, 0.1946, 0.6551], ["F", "4i", 0.2397, 0, 0.0355], ["F", "4i", 0.4421, 0, 0.6383]], "relaxed_in": "r²SCAN+U (U = 2.5 eV on Fe)", "starting_structure": "a calculated one from the Materials Project"}, "values": {"curie_temperature_K": null, "mean_field_temperature_K": null, "curie_weiss_temperature_K": -860, "model_keeps_the_order": false, "magnon_bandwidth_meV": null, "mean_spins_with_what_they_induce_μB": {"Fe1": 3.76, "Fe2": 3.83, "Fe3": 4.72, "Fe4": 4.68}, "chief_couplings": [{"pair": "Fe1–Fe3", "distance_Å": 2.91, "neighbours": 2, "spins": "parallel", "J_meV": -30.5}, {"pair": "Fe2–Fe4", "distance_Å": 2.97, "neighbours": 2, "spins": "parallel", "J_meV": -25.2}, {"pair": "Fe4–Fe4", "distance_Å": 3.0, "neighbours": 1, "spins": "parallel", "J_meV": -4.9}, {"pair": "Fe3–Fe3", "distance_Å": 3.15, "neighbours": 1, "spins": "parallel", "J_meV": -6.4}, {"pair": "Fe3–Fe4", "distance_Å": 3.44, "neighbours": 2, "spins": "opposed", "J_meV": -51.9}, {"pair": "Fe3–Fe4", "distance_Å": 3.83, "neighbours": 1, "spins": "opposed", "J_meV": -16.1}, {"pair": "Fe1–Fe4", "distance_Å": 3.48, "neighbours": 4, "spins": "opposed", "J_meV": -16.5}, {"pair": "Fe2–Fe3", "distance_Å": 3.59, "neighbours": 2, "spins": "opposed", "J_meV": -23.7}, {"pair": "Fe1–Fe2", "distance_Å": 3.69, "neighbours": 2, "spins": "opposed", "J_meV": -22.5}]}, "ground_state": {"method": "r²SCAN+U", "program": "dft", "energy_above_hull_meV_per_atom": 97, "magnetic_order": "ferrimagnetic"}, "notes_on_the_results": {"notes": ["In this calculation it has a gap of only 0.09 eV. That is judged on a k-mesh, between whose points so narrow a gap may close. The moments on O1 (0.15 μB) and O2 (0.22 μB) count as induced, and not as spins. Induced moments are by Hirshfeld's partitioning.", "All of one atom's couplings add up to: Fe1 +71.0, Fe2 +24.9, Fe3 +125, Fe4 +142 meV. In such a sum each counts as positive where it favours this order. The model fades them out between 7 and 14 Å, and each sum is of the faded ones, though the chief couplings are given whole. Couplings that aren't listed change these sums markedly. In the model, parallel spins lie 163 meV per spin above this order, with the structure held.", "Cooled in UppASD, the model ends in a spiral or canted state, 4.8 meV per spin below this order. That gain is 8.3% of the cooled state's energy. In that state the Fe1–Fe3 pairs at 2.91 Å that are parallel in this order have a mean cosine of +0.32, and the Fe2–Fe4 pairs at 2.97 Å that are parallel in this order have a mean cosine of −0.18.", "In a classical Monte Carlo (UppASD) the cooled state orders at 195 K, against 502 K in mean field. Since that state isn't the collinear order that was calculated, neither of its temperatures is given as a value. Couplings from small turns may not hold so far from the calculated order, so they suggest only that turning some spins would lower it.", "The response is on a k-mesh of 144 points, with a smearing of 0.05 eV. The DFT code warned that this smearing is too wide for a gap on that mesh, so the couplings may be far from those at 0 K. The DFT code warned that this mesh is coarse for partly filled bands, so the couplings may be far off.", "With the same couplings, quantum spins that all had one S would have mean-field and Curie–Weiss temperatures (S + 1)/S times as large as these classical ones. But the model's moments differ in size, and if the real spins do too, no such factor holds.", "For Cr, Mn, Fe and Ni, r²SCAN's couplings are usually too strong (judging by Alaei et al., arXiv:2504.15764). Classical spins order too low, which partly hides that in the temperature.", "The remaining notes are on the crystal's structure and ground state.", "Another structure of this formula, one from the Materials Project in space group Pnnm, lies 20 meV per atom below the crystal."]}, "run_times": {"this_property": ["r²SCAN single point (18 atoms, 72 k-points, spin-polarised, light settings): 36 s on 4 vCPUs (AMD EPYC).", "r²SCAN single point with exchange couplings (18 atoms, 144 k-points, spin-polarised): 13 min on 16 vCPUs (Intel Xeon).", "UppASD, classical Heisenberg Monte Carlo temperature scan with the model's ground state (6 spins and 1,099 couplings per cell, supercells of some thousands of spins): 4.8 min on 2 vCPUs (AMD EPYC).", "Together these used 3.8 vCPU-hours."]}}